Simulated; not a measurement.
{"film": "amorphous In–Ga–Zn oxide (In:Ga:Zn = 1:2:1)", "defect": "one H in an oxygen vacancy", "method": "Plane-wave PAW DFT in VASP 6.6.1, with the potentials In_d, Ga_d_GW, Zn, O and H, at 450 eV, in a periodic amorphous cell of about 72 metal atoms, made self-consistent at the one k-point (¼, ¼, ¼). Each run begins with a rough one in PBEsol, which in a charged cell gives a BRMIX warning, as it starts from neutral atoms. Every run is a single point at a structure that r²SCAN relaxed in our DFT code, in a cell that a learned potential had quenched. A defect's structure is a minimum from a search about one site. It needn't be the lowest there, nor its charge the stable one. The cell has one defect for about 100 O, and a uniform background cancels any charge. Its O are matched to the perfect film's by the least movement, which also names any vacant site, and a distance from the defect is from the nearest of that site and its H. r²SCAN and LAK are meta-GGAs, and HSE06 is a screened hybrid. A quadrupole coupling, as NMR sees it, is C_Q = eQV_zz/h, where V_zz is the largest principal value in size of the electric field gradient at the nucleus, with the atoms at rest and no spin. η is that tensor's asymmetry, from 0 to 1, and near 1 the sign of C_Q means little. Q is 2.85783 for ²H, −25.58 for ¹⁷O, 772 for ¹¹⁵In, 107 for ⁷¹Ga and 122 for ⁶⁷Zn, in mb (Pyykkö, Mol. Phys. 116, 1328, 2018), the last good to 8%. The cores are frozen, so their polarisation is left out. The atoms described are any H, any hydroxyl's O, the nearest metal to any H on metal and, where electrons are trapped, the nearby metal or pair of metals whose spheres gain most s electrons in r²SCAN. Beside an H, those must also match the metals that hold the electrons in our DFT code. If that leaves no O or no metal, the most changed one is added, which is that within 4 Å whose 1s level the defect moves most, up or down. In, Ga and Zn count as bonded to O within 2.65, 2.35 and 2.5 Å, and to H within 2.45, 2.2 and 2.25, and H to O within 1.3.", "film's_making": "The film is modelled by 8 cubic, periodic and stoichiometric cells of 171 atoms, with no surface and no hydrogen of their own. A learned potential cooled each from a melt, at 10 K/ps from 1,900 to 700 K, at no pressure. r²SCAN relaxed the cells to zero pressure, though a cube keeps a shear stress of about 1 GPa, and aged them: it put a vacancy (neutral, and +2) or a proton at each O, or a hydride beside each metal atom, relaxed, undid that and relaxed again, and kept any form that was over 0.04 eV lower with no O–O or metal–metal bond. A wider search can still find lower ones. A sputtered or ALD film isn't made so, and its structure may differ.", "known_errors": "Against PySCF's r²SCAN with all electrons in 11 small molecules, the gradients at In, Ga and Zn were on average 10 to 12% too small with the usual potentials, and 2 to 4% with semicore ones, which free the next s and p shells. With either they were about 4% too small at O, and 3% too large at H. In four cells of amorphous InGaZnO₄, semicore potentials raised In's by 10%, Ga's by 9% and Zn's by 4%. No value here is corrected for that. In five defects' cells with the usual potentials, a cutoff of 600 eV or four k-points moved an element's in r²SCAN by under 1% on average. No larger cell was tried, and no second code has repeated a film.", "lab_check": "Against seven measured couplings of Zn, Ga and O in crystalline oxides and hydroxides, r²SCAN's median miss was 20%, which misses our bar of 15%, LAK's 20% and HSE06's 18%. r²SCAN's were 20 to 26% too small at three Ga, 43% at the one Zn, and up to 17% too large at three O. With semicore potentials, which we tried afterwards, its median miss was 18%. We found none at In or H, or in a film.", "series": "Quadrupole couplings: single H atoms in oxygen vacancies in amorphous In–Ga–Zn oxide (In:Ga:Zn = 1:2:1)", "cell": {"name": "cell 4, site 81", "atoms_with_no_defect": "In18 Ga36 Zn18 O99", "side_Å": 12.97, "film's_density_g/cm³": 5.66}, "charge": "−1", "hydrogen_is": "H on metal", "metals_about_the_vacant_site_in_the_perfect_film": "In3Ga", "atoms_within_4_Å_of_the_defect_or_described_below,_by_their_numbers_in_this_cell,_xyz_in_Å": "the vacant site: -0.38 0.99 0.43; H 170: 0.00 0.00 0.00; Ga 26: 0.96 -0.76 0.96; In 13: 0.03 3.22 0.82; In 7: -1.45 1.49 -1.66; In 2: -1.38 0.90 2.77; O 95: 1.76 1.29 -1.59; O 104: -0.47 -0.10 -2.67; O 96: 0.56 -0.11 2.72; O 157: 0.75 -2.56 0.94; O 90: -2.95 1.44 1.57; Ga 37: 1.39 -0.30 -2.51; O 149: 2.76 -0.27 1.02; O 77: -0.08 2.61 2.97; O 161: -3.00 0.21 -0.96; Zn 58: 1.65 1.56 2.71; O 122: 2.25 2.60 1.14; O 119: -2.06 -1.08 2.34; O 137: 2.04 -1.86 -1.88; O 148: -0.33 3.23 -2.11; In 15: -3.46 -0.62 0.84; O 134: -2.69 3.21 -1.01; In 17: 3.39 1.40 -0.20; Ga 24: -3.58 2.82 0.56; In 8: -1.21 -3.40 1.13; Zn 62: 1.39 -3.45 -0.75; O 106: -2.88 -2.62 0.09; Ga 20: 1.41 2.87 -2.58", "about_this_form": ["In r²SCAN this form's highest filled level lies over the conduction edge or within 0.3 eV of it, so in a larger cell the band may take its electrons.", "Its H is bonded as at charge +1, and metals nearby trap the two further electrons. Except in Ga-rich films with no In, such forms nearly always lie over their site's form at +1 in HSE06, even with the Fermi level at the conduction edge.", "The film doesn't go back once this defect is undone, so its changes include a lasting rearrangement."], "nuclei": [{"nucleus": "²H of atom 170", "is": "an H on metal", "neighbours_(and_how_many_O_each_metal_has)": "Ga at 1.55 Å (3 O); nearest O at 2.70 and 2.71 Å", "C_Q_MHz": {"r²SCAN": 0.082, "LAK": 0.085, "HSE06": 0.083}, "η": {"r²SCAN": 0.06, "LAK": 0.06, "HSE06": 0.06}}, {"nucleus": "¹⁷O of atom 148", "is": "the most changed O within 4 Å", "neighbours_(and_how_many_O_each_metal_has)": "Ga at 1.84 Å (4 O), Ga at 1.90 Å (4 O), In at 2.13 Å (5 O)", "from_the_defect_Å": 3.38, "in_the_perfect_film": "Ga at 1.87 Å (4 O), Ga at 1.91 Å (4 O), In at 2.17 Å (5 O), In at 2.48 Å (6 O)", "moved_from_there_Å": 0.7, "in_the_perfect_film_in_r²SCAN": {"C_Q_MHz": 2.99, "η": 0.58}, "C_Q_MHz": {"r²SCAN": 5.62, "LAK": 5.35, "HSE06": 5.92}, "η": {"r²SCAN": 0.36, "LAK": 0.37, "HSE06": 0.34}}, {"nucleus": "⁷¹Ga of atom 26", "is": "the nearest metal to an H on metal", "neighbours": "O at 1.81, 1.86 and 1.92 Å; H at 1.55 Å; nearest metal Zn at 2.99 Å", "from_the_defect_Å": 1.55, "in_the_perfect_film": "O at 1.77, 1.86, 1.89 and 1.90 Å; nearest metal Zn at 2.91 Å", "moved_from_there_Å": 0.4, "in_the_perfect_film_in_r²SCAN": {"C_Q_MHz": 24.4, "η": 0.67}, "C_Q_MHz": {"r²SCAN": 23.7, "LAK": 23.7, "HSE06": 24.3}, "η": {"r²SCAN": 0.82, "LAK": 0.81, "HSE06": 0.8}}, {"nucleus": "¹¹⁵In of atom 13", "is": "a metal with a share of the trapped electrons", "neighbours": "O at 2.23, 2.24 and 2.33 Å; nearest metal Zn at 3.00 Å", "from_the_defect_Å": 2.3, "in_the_perfect_film": "O at 2.15, 2.15, 2.17, 2.18 and 2.18 Å; nearest metal Zn at 2.90 Å", "moved_from_there_Å": 0.2, "s_electrons_gained_in_r²SCAN": 0.35, "in_the_perfect_film_in_r²SCAN": {"C_Q_MHz": 236, "η": 0.01}, "C_Q_MHz": {"r²SCAN": -274, "LAK": -290, "HSE06": -288}, "η": {"r²SCAN": 0.73, "LAK": 0.67, "HSE06": 0.7}}], "other_atoms_within_4_Å": {"columns": "the atom (and its neighbours), its distance from the defect in Å, C_Q in MHz in the perfect film in r²SCAN, the same here in r²SCAN, LAK and HSE06, and η here in r²SCAN", "rows": ["In 7 (5 O, was 6 O) 2.40 157 296 290 311 0.43", "In 2 (5 O, was 6 O) 2.55 -162 161 160 171 0.77", "O 95 (InGa2) 2.70 5.76 5.72 5.45 5.89 0.07", "O 104 (InGa2) 2.71 6.02 5.84 5.36 6.08 0.13", "O 96 (In2GaZn) 2.72 -1.43 1.76 1.69 1.86 0.58", "O 157 (InGaZn2, was InGaZn) 2.83 4.33 2.83 2.67 3.01 0.87", "O 90 (In2Ga) 2.85 4.66 -4.92 -4.61 -5.13 0.87", "Ga 37 (4 O) 2.89 -14.2 -15.9 -15.9 -16.7 0.43", "O 149 (InGa2) 2.95 5.77 5.07 4.75 5.28 0.42", "O 77 (In2Zn2) 3.03 -1.97 2.10 1.98 2.31 0.54", "O 161 (In2Ga) 3.07 4.50 5.17 4.83 5.34 0.39", "Zn 58 (4 O) 3.11 22.9 20.0 20.4 20.4 0.55", "O 122 (In3Zn) 3.17 -2.13 -2.22 -2.08 2.46 0.96", "O 119 (In3, was In4) 3.28 2.26 2.46 2.18 2.70 0.69", "O 137 (Ga2Zn) 3.34 5.62 5.34 4.98 5.53 0.65", "In 15 (5 O) 3.50 184 168 167 175 0.94", "O 134 (InGa2) 3.51 3.31 4.32 4.08 4.53 0.89", "In 17 (5 O, was 6 O) 3.68 -189 -182 -180 -191 0.80", "Ga 24 (4 O) 3.69 11.6 16.1 16.3 16.7 0.22", "In 8 (6 O) 3.78 227 216 213 226 0.92", "Zn 62 (5 O) 3.79 22.0 21.7 22.2 22.0 0.86", "O 106 (In3Ga) 3.89 1.69 2.98 2.66 3.18 0.10", "Ga 20 (4 O) 3.97 -19.7 12.8 12.7 13.3 0.98"]}, "run_times": ["r²SCAN ground state, with core levels and field gradients, in VASP, 2 runs (171 atoms): 936 to 1,137 s each on 16 vCPUs (AMD EPYC).", "LAK ground state, with core levels and field gradients, in VASP (171 atoms): 1,290 s on 16 vCPUs (Intel Xeon).", "HSE06 ground state, with core levels and field gradients, in VASP (171 atoms): 2,717 s on 16 vCPUs (Intel Xeon)."]}